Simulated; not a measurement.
{"property": "core-level binding energies and their shifts (XPS)", "surface": "bare monoclinic ZrO₂(-111)", "species": "CHF3 (trifluoromethane), adsorbed whole. 1 of its F is bonded to 1 Zr of the surface.", "structure_from": "r²SCAN+rVV10 in our DFT code relaxed it, after a search with a learned potential. It's the lowest structure found in which the adsorbate stays whole, and its reactions, which may lead lower, weren't searched for. In that functional it lies at -0.73 eV from the clean slab and the free adsorbate.", "series": ["Core levels after adsorption of the fluoromethanes on bare monoclinic ZrO₂(-111), changing the number of F", "Core levels after adsorption of compounds of C on bare monoclinic ZrO₂(-111), changing the ligands", "Core levels after adsorption of CHF3 on bare oxides, changing the oxide", "Core levels after adsorption of CHF3 on monoclinic ZrO₂(-111), changing how the surface is ended"], "slab": "The slab was cut from the bulk crystal, with 3 trilayers, of which the lowest is held. Its back is bare and relaxed. Here its cell has 72 O, 36 Zr, C, H and 3 F in all, on 1.33 nm², which makes 0.75 of the added species per nm².", "definition": "A binding energy is the energy that takes one electron out of that atom's core shell, with the other electrons relaxed and the nuclei held, as in the main line of an X-ray photoelectron spectrum (XPS). It counts from the clean face's vacuum level, with the substrate's own lines held where they are on the clean face, as spectra are aligned in practice. A measured spectrum counts from the sample's Fermi level, and so lies several eV lower, so it's the distances between the lines here, the substrate's included, that compare with one. A shift is this line less the other, so that a positive one is a higher binding energy. Its initial-state part is the change in the depth of the shell's Kohn–Sham level without a hole, and its final-state part is the rest, which is negative where the hole is better screened. Satellites, multiplets and vibrations are left out.", "method": "Plane-wave PAW DFT in VASP 6.6.1, in r²SCAN, HSE06 and PBEsol, all on that one structure, with a cutoff of 450 eV, real-space projectors, Gaussian smearing of 0.05 eV, the Γ point, and the Coulomb kernel cut off across the vacuum. The PAW files are O, Zr_sv, C, H and F. Each energy is the difference of two self-consistent total energies, with and without the hole (ΔSCF). The hole is spherical and has no spin, and the rest of the core is frozen. The runs have no spin. The electron leaves the slab. Our own classical correction turns the thin slab, with a hole in every cell, into a thick solid with one hole. It treats the hole as a charge in a layered dielectric (after Komsa and Pasquarello, Phys. Rev. Lett. 110, 095505, 2013), whose permittivity is the slab's own answer to a field in r²SCAN. With a hole the bands' fillings are held, with few or no empty bands, so VASP's warnings of too few bands and of their order are expected. The energy is minimised until a step gains under 3 meV, or for at most 16 steps (twice, if those still gain over 30), in PBEsol from the ground state's orbitals, and then in each other functional from the last one's. That aims at the state which grows out of the ground state, though where the hole pulls an empty level down, electrons can drift into it. Charges are Bader's, from critic2, and count the hole's own. They're only a rough guide to a shift, since a hole makes its atom's basin swell, and the border between two atoms of one element moves easily. So a species' gain of Bader electrons overstates what the hole draws from the slab, most of all where its atom is bonded to the surface. A bond here is a distance within about 0.4 Å of the sum of two covalent radii.", "scale": "The calculation gives only differences, so each functional is made to match one measured line of each element, which no shift depends on: F 1s at 694.31 eV in HF gas (as given by Beach, 1985); C 1s at 290.84 eV in CH4 gas (as given by Wang and Chong, 2025); Zr 3d5/2 at 178.8 eV from the Fermi level in zirconium (as given by the X-Ray Data Booklet), with HSE06 made to match r²SCAN on ZrCl4 gas instead; O 1s at 539.9 eV in H2O gas (as given by Ozaki et al., 2016). ", "known_errors": "Our lab check was on OH, water and small molecules on oxides, half of them on TiO₂. r²SCAN missed 14 measured shifts between two lines of one element in one sample by 0.30 eV on average, or 11% of their mean size (HSE06 by 0.31 eV and PBEsol by 0.29 eV), and by 1.1 at most, and had the right sign in 14 of the 14 of 0.2 eV or more. It missed 4 distances between lines of unlike elements by 0.34 eV on average, or 0.16% (HSE06 by 0.26 eV and PBEsol by 0.53 eV), and by 0.5 at most. That met our own marks. It had no case like this one, with such a species on this sort of substrate, so these values' errors may be larger. A transition metal's own line in a compound is less sure: r²SCAN missed 6 measured shifts of Ti, Cr, Fe and Co between gases by 0.45 eV on average, or 18% (HSE06 by 0.30 eV). The scale of Zr is set in a metallic crystal, and carries over to other materials less well. On such scales r²SCAN's binding energies of gases were off from measurements by -0.1 to +0.1 eV for Sn, -1.2 to -0.3 eV for Ti, -1.1 to -0.3 eV for Cr, +0.3 to +0.4 eV for Fe and +0.2 to +0.9 eV for Co (at most 0.3%), and no other element was tested. A distance between such a line and another element's has that error too, and shifts between like compounds should be surer. On the molecules by which we chose the PAW files, r²SCAN's shifts differed on average from those of all-electron PySCF, whose whole core relaxes, by 0.03 eV for F (3%; 8 molecules; 0.01 eV in the final-state part alone), 0.05 eV for C (1%; 10 molecules; 0.03 eV in the final-state part alone), 0.05 eV for Zr (2%; 4 molecules; 0.05 eV in the final-state part alone) and 0.03 eV for O (2%; 8 molecules; 0.05 eV in the final-state part alone). In tests on a few insulators and semiconductors, a line moved by 0.03 eV on average and 0.16 at most with the holes twice as far apart, at the same coverage (21 holes, in PBEsol); by 0.03 eV on average and 0.10 at most with a thicker slab (9 holes, in PBEsol); by 0.01 eV on average and 0.08 at most with a finer k-mesh (15 holes, in PBEsol); by 0.03 eV on average and 0.13 at most with a cutoff of 600 eV and exact projectors (9 holes, in r²SCAN). Between our thin slabs of one compound, the distance of the substrate's own lines from each other varies by up to about 0.4 eV (0.7 in SrTiO₃). No shift of a surface species from a free molecule was checked against measurements, and such a one also has the error of the face's vacuum level. The lines are for this coverage, and include the field of the species in the other cells. In three PBEsol tests outside metals, a quarter of the coverage moved a line by 0.14 to 0.37 eV, or 14 to 27% of the species' change to the vacuum level. A line also depends on its structure: bonds 0.02 Å shorter moved one molecule's Hf 4f by 0.22 eV.", "substrate": {"about": "Its own lines are of a hole on one atom near the clean slab's middle, which is only 4 Å under its outermost atoms, moved by their initial-state shifts to the mean of that element's atoms there.", "binding_energy_eV": {"Zr 3d5/2": {"r²SCAN": 186.73, "HSE06": 186.76, "PBEsol": 186.43}, "O 1s": {"r²SCAN": 535.15, "HSE06": 535.18, "PBEsol": 535.34}}, "standard_deviation_of_those_atoms'_levels_in_r²SCAN_eV": {"Zr": 0.09, "O": 0.29}, "electronic_permittivity_in_the_slab's_middle_in_r²SCAN": 4.9, "change_of_the_vacuum_level_from_the_clean_face's_in_r²SCAN_eV": -0.06}, "lines": [{"line": "F 1s", "atom": "F1", "which_is": "F in CHF3, bonded to C, and to Zr of the surface", "atoms_like_it_with_itself": 1, "bond_lengths_ang": {"C": [1.37], "surface Zr": [2.54]}, "height_over_the_clean_face's_outermost_heavy_atom_ang": 1.3, "binding_energy_eV": {"r²SCAN": 693.74, "HSE06": 693.75, "PBEsol": 693.64}, "shifts": [{"from": "free CHF3's F bonded to C", "eV": {"r²SCAN": -0.81, "HSE06": -0.81, "PBEsol": -0.91}, "initial-state_part_in_r²SCAN_eV": 0.99, "final-state_part_in_r²SCAN_eV": -1.8}], "in_r²SCAN": {"bader_charge_without_and_with_the_hole_e": [-0.68, 0.04], "species'_gain_of_bader_electrons_with_the_hole": 0.1, "correction_for_the_hole's_images_already_included_eV": 2.56}}, {"line": "C 1s", "atom": "C2", "which_is": "C in CHF3, bonded to H and 3 F", "atoms_like_it_with_itself": 1, "bond_lengths_ang": {"H": [1.1], "F": [1.32, 1.36, 1.37]}, "height_over_the_clean_face's_outermost_heavy_atom_ang": 1.7, "doubt": "Its energy was slow to settle, probably as electrons drifted into a level that the hole pulls down. So every functional's value may include some or all of that transfer, and a measured line may be split, or lie higher. ", "binding_energy_eV": {"r²SCAN": 297.86, "HSE06": 298.09, "PBEsol": 297.56}, "shifts": [{"from": "free CHF3's C bonded to H and 3 F", "eV": {"r²SCAN": -1.21, "HSE06": -1.16, "PBEsol": -1.3}, "initial-state_part_in_r²SCAN_eV": 0.45, "final-state_part_in_r²SCAN_eV": -1.66}], "in_r²SCAN": {"bader_charge_without_and_with_the_hole_e": [1.71, 0.86], "species'_gain_of_bader_electrons_with_the_hole": 0.16, "correction_for_the_hole's_images_already_included_eV": 2.58}}, {"line": "F 1s", "atom": "F3", "which_is": "F in CHF3, bonded to C", "atoms_like_it_with_itself": 2, "bond_lengths_ang": {"C": [1.32]}, "height_over_the_clean_face's_outermost_heavy_atom_ang": 3.0, "binding_energy_eV": {"r²SCAN": 694.09, "HSE06": 694.11, "PBEsol": 694.02}, "shifts": [{"from": "free CHF3's F bonded to C", "eV": {"r²SCAN": -0.46, "HSE06": -0.45, "PBEsol": -0.53}, "initial-state_part_in_r²SCAN_eV": 0.72, "final-state_part_in_r²SCAN_eV": -1.18}], "in_r²SCAN": {"bader_charge_without_and_with_the_hole_e": [-0.66, 0.09], "species'_gain_of_bader_electrons_with_the_hole": 0.1, "range_of_the_like_atoms'_initial-state_shifts_from_this_one_eV": [0.0, 0.18], "correction_for_the_hole's_images_already_included_eV": 2.79}}, {"line": "Zr 3d5/2", "atom": "Zr4", "which_is": "surface Zr bonded to 6 O, and to F of the species", "atoms_like_it_with_itself": 1, "bond_lengths_ang": {"O": [2.03, 2.08, 2.11, 2.17, 2.23, 2.26], "species F": [2.54]}, "height_over_the_clean_face's_outermost_heavy_atom_ang": -1.1, "binding_energy_eV": {"r²SCAN": 186.94, "HSE06": 186.99, "PBEsol": 186.62}, "shifts": [{"from": "the substrate's own line", "eV": {"r²SCAN": 0.21, "HSE06": 0.23, "PBEsol": 0.2}, "initial-state_part_in_r²SCAN_eV": 0.15, "final-state_part_in_r²SCAN_eV": 0.06}], "in_r²SCAN": {"bader_charge_without_and_with_the_hole_e": [2.65, 2.69], "correction_for_the_hole's_images_already_included_eV": 2.12}}], "agreement_of_the_functionals": {"shifts_whose_sign_they_agree_on": 4, "shifts_whose_sign_they_disagree_on": 0, "their_mean_span": "0.09 eV, or 13% of the shifts' mean size"}, "clean_face's_top_atoms'_binding_energies_in_r²SCAN_eV": ["Zr bonded to 6 O, 1.4 Å deep: 186.75", "Zr bonded to 7 O, 1.4 Å deep: 186.50"], "structure": {"about": "In Å, with z along the outward normal. The atoms with lines are numbered, and the rest of the species and the slab's nearest atoms follow.", "cell_ang": [[11.97, 0.0, 0.0], [-4.981, 11.115, 0.0], [0.0, 0.0, 22.0]], "atoms": ["F1 0.00 0.00 0.00", "C2 1.21 0.51 0.41", "F3 1.22 0.48 1.73", "Zr4 -0.73 0.03 -2.43", "H 1.36 1.50 -0.02", "F 2.16 -0.37 -0.03", "O 1.43 3.07 -1.29", "O -0.68 -0.32 -4.43", "O -1.92 -1.53 -1.74", "O 1.29 0.63 -2.52", "O 0.52 -1.73 -2.28", "O -2.76 0.50 -3.23", "O -1.32 2.13 -1.82", "Zr 2.45 -1.19 -2.70", "Zr 2.54 2.29 -2.77", "O 4.35 -1.61 -1.84", "Zr -2.42 0.57 -5.34", "Zr -3.79 -1.42 -2.72", "Zr -0.77 -3.41 -2.20", "Zr -3.19 2.52 -2.72", "O 4.39 2.20 -1.74"]}, "run_times": ["the ground state of a slab in VASP, in PBEsol and then r²SCAN and then HSE06, with its answer to a field (113 atoms): 2,472 s on 16 vCPUs (AMD EPYC).", "a core hole of a slab in VASP, in PBEsol and then r²SCAN and then HSE06, 4 runs (113 atoms): 1,885 to 2,125 s each on 16 vCPUs (AMD EPYC, Intel Xeon)."]}